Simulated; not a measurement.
{"formula": "InGaP2S8", "space_group": "P222", "property": "large polarons", "method": {"name": "r²SCAN+rVV10, by Fröhlich's model and Feynman's solution of it, from the band masses, the Born charges and the vibrations at Γ, with the response to a field in r²SCAN", "program": "dft", "known_error": "In our tests on six simple semiconductors and halides, the electrons' coupling lay within 20% of the value that follows from measurements in five (listed by Devreese, arXiv:cond-mat/0004497) and was half of it in CuCl (whose measured phonon we took from memory), and holes, edges of d or f bands and compounds of Pb, Bi or Po weren't tested."}, "notes": ["Spin–orbit coupling is left out. Where an edge is made of the levels of In, other than s levels, it can change that carrier's mass severalfold, and the other values change with the mass.", "Masses are in electron masses, at the polar phonons' energy from each band edge, and α is the Fröhlich coupling. The model leaves out short-range forces, which can trap a carrier whatever its α.", "Here k is in the reciprocal vectors of the cell that is given.", "The remaining notes are on the crystal's structure and ground state.", "The gap in r²SCAN+rVV10 is typically 20 to 30% too narrow, by our tests."], "caution": "Some of these results are doubtful; see the notes after them.", "structure": {"cell": {"a": 5.743, "b": 6.104, "c": 9.228}, "sites": [["In", "1a", 0, 0, 0], ["Ga", "1g", 0, 0.5, 0.5], ["P", "1c", 0, 0.5, 0], ["P", "1h", 0.5, 0.5, 0.5], ["S", "4u", 0.2103, 0.2975, 0.1236], ["S", "4u", 0.278, 0.299, 0.6149]], "relaxed_in": "r²SCAN+rVV10", "starting_structure": "a calculated one, made by putting other elements into a structure from the Materials Project or the Crystallography Open Database and relaxing it with the learned potential PET-OMat"}, "values": {"electron_frohlich_coupling": 3.0, "electron_polaron_binding_meV": 109, "electron_polaron_mass_m_e": 8.8, "hole_frohlich_coupling": 1.77, "hole_polaron_binding_meV": 61, "hole_polaron_mass_m_e": 2.1, "mean_longitudinal_polar_phonon_meV": 34}, "ground_state": {"method": "r²SCAN+rVV10", "program": "dft", "energy_above_hull_meV_per_atom": 80, "magnetic_order": "none"}, "notes_on_the_results": {"notes": ["ε∞ is 4.05 and ε₀ is 5.59, and 1/ε∞ − 1/ε₀, as a mean over directions, is 0.0671. The longitudinal polar modes that screen most lie between 8 and 71 meV. One mean stands for them only roughly.", "Electrons, at the zone-boundary point k = (0, 0.5, 0): the conductivity mass is 3.3, and α uses ⟨√m⟩² = 4.2. Summed over the polar modes, α is 3.00, and with a mean phonon of 35 meV the length √(ħ/2mω) is 5.1 Å. The polaron is bound by 109 meV, and its mass is 8.8. With the band's anisotropy, the coupling adds to the polaron's mass, to first order, as α = 4.23 would in a round band. By direction and band, the masses run from about 1.8 to 78 or more, so one mass stands for them only roughly. So heavy a carrier, with so short a length, may really be a small polaron, which this model doesn't describe. Many carriers would lie further from the edge than the band was followed, so the conductivity mass and the polaron's mass are rough. The band is no ellipsoid, and by a rough estimate its warping could change the polaron's mass by a tenth to a fifth. Another valley at Γ, 0.09 eV further from the gap, is left out. At 0.56 Å⁻¹ from this edge the band is still within 0.02 eV of it, so these carriers' values are rough.", "Holes, at the zone-boundary point k = (0, 0.5, 0): the conductivity mass is 1.5, and α uses ⟨√m⟩² = 1.5. Summed over the polar modes, α is 1.77, and with a mean phonon of 34 meV the length √(ħ/2mω) is 8.8 Å. The polaron is bound by 61.2 meV, and its mass is 2.1.", "Each band within 0.12 eV of an edge is calculated out to 0.4 Å⁻¹ from it, and interpolated smoothly between the calculated directions. The conductivity mass is from the carriers' mean squared speed in those bands, by Boltzmann's weights. Their kT is set to two fifths of the phonons' energy, so that a parabolic band's current would be carried at that energy.", "For the coupling and the range of masses, a band is taken as a parabola in each direction, which understates α and the polaron's mass where it flattens further out. Where it doesn't reach the phonons' energy, the parabola is fitted where it comes nearest to that, and is rough. In the coupling, a split-off band counts by its Boltzmann factor at 300 K, or is left out if it's over 0.04 eV away and flat in some direction. A polaron's mass is the conductivity mass times the factor that Feynman's whole solution gives for the ellipsoid that best fits its band.", "In this method a strain lowers the structure's energy, so it is mechanically unstable, and these values are for it undistorted."]}, "run_times": {"this_property": ["r²SCAN+rVV10 finite-difference Γ-point phonons with their ground state (12 atoms, 75 k-points): 1.7 min on 16 vCPUs (AMD EPYC).", "r²SCAN DFPT permittivity and Born charges with their ground state (12 atoms, 75 k-points, further k-points of its own for the field's response): 29 s on 4 vCPUs (Intel Xeon 6975P-C).", "r²SCAN+rVV10 single point with band energies (12 atoms, 36 k-points, bands at 56 k-points): 12 s on 16 vCPUs (AMD EPYC).", "r²SCAN+rVV10 single point with band energies, 3 runs (12 atoms, 36 k-points, bands at 8 k-points): 11 to 12 s each on 4 vCPUs (AMD EPYC), summing to 35 s.", "r²SCAN+rVV10 single point with band energies (12 atoms, 36 k-points, bands at 169 k-points): 45 s on 4 vCPUs (Intel Xeon).", "Together these used 38 vCPU-minutes."]}}